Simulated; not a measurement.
{"material": "amorphous B₀.₇Hf₀.₃O₁N₀.₄₃ on monolayer MoS₂", "family": "amorphous insulators on monolayer channels", "design": {"channel": "MoS2", "host": "B", "guest": "Hf", "share": 0.3, "nitrogen": 0.3}, "what": "band alignment of amorphous B₀.₇Hf₀.₃O₁N₀.₄₃ and monolayer MoS₂, as the mean of 16 stacks", "method": "A stack is periodic, with one perfect trigonal prismatic sheet of 12 formula units between the two faces of a film of the insulator. The film was melted and quenched alone by the learned potential PET-MAD, with every mass set to 25 u, and four hydrogens on each face, which extra anions balance (two H₂O in an oxide). Restraints kept it within 21 Å, the anions apart, and each hydrogen on an anion near its face. That potential, with D3's dispersion, laid the sheet on the film and set the stack's height. Then r²SCAN+rVV10 relaxed its atoms for up to about eight steps at Γ, and r²SCAN at one other k-point lined up the sheet and the film's middle by the potentials at their atoms. The insulator's edges are medians over 6 cells of the glass alone, which PET-MAD quenched and r²SCAN relaxed. They are from PBE0 with 1/ε∞ of exact exchange, in one snapshot of PET-MAD's zero-point and 300 K vibrations. The sheet is cut from the 2H crystal, as r²SCAN+rVV10 relaxes that. Its edges are the free sheet's in HSE06, each moved as spin–orbit coupling moves r²SCAN's. The code is our DFT code, but for the crystal, the spin–orbit shifts and the glass's ε∞, which are VASP's. The optical permittivity is from r²SCAN in VASP.", "check_against_measurements": {"summary": "This method failed its check, against 20 barriers for holes by photoemission on MoS₂ and WS₂ of one or more layers. A change of insulator was 1.31 eV off (root mean square), where 0.5 was allowed and predicting no change gives 1.28. The values were 1.0 eV off, and the worst, one each of TiO₂ and ZnO, 2.5 eV. Three changes of channel on silica were 0.95 eV off, against 0.57. Six conduction edges by internal photoemission were from 0.4 eV too low to 1.4 eV too high. These figures are from before hydrogen was tethered to the anions in the melt. The channel's gap, which the barrier for electrons subtracts, is unchecked, as are the density, the permittivity and the bonds.", "properties": {}}, "caveats": ["The barriers rest on the dipoles of the film's faces, which the potential and the assumed amount of hydrogen set, and the standard errors leave that out. The potential feels no long-range field, and nothing keeps a film unpolarised. So a stack's barriers are for the film's middle, between faces whose own can differ by 2 eV. An insulator that is grown on a sheet may meet it quite differently, and its screening of the sheet's gap isn't included.", "A stack has a gap if r²SCAN gives it over 0.3 eV at its one k-point. The others are averaged in, and the mean is unsound if they are the majority.", "By our own rule, a cell is partly crystallised if its cations' strongest Bragg peak is over half a perfect crystal's. Glassy ones have 0.15 to 0.4 of it, and some lie between.", "The hybrid's gaps of these glasses can miss those of real films by about 2 eV either way. Silica's is 9.9 eV against a measured 8.9 (Afanas'ev and Stesmans, 2000).", "The quick quench leaves defects in some films, such as molecules of water, or silicon with under four anions."], "percent_of_stacks_with_a_gap": 100.0, "channel_gap_ev": 2.088, "values": {"electron_barrier_ev": 2.677, "hole_barrier_ev": 1.661, "insulator_gap_ev": 6.426, "density_g_cm3": 4.388, "optical_permittivity": 3.113}, "standard_errors_of_sampling": {"electron_barrier_ev": 0.171, "hole_barrier_ev": 0.153, "insulator_gap_ev": 0.101, "density_g_cm3": 0.101, "optical_permittivity": 0.073}, "standard_deviation_between_stacks_ev": 0.583, "with_the_glass_edges_from": {"r2scan": {"electron_barrier_ev": 1.685, "hole_barrier_ev": 0.309}, "hse06": {"electron_barrier_ev": 2.017, "hole_barrier_ev": 0.904}, "dielectric_dependent_pbe0_at_rest": {"electron_barrier_ev": 2.604, "hole_barrier_ev": 1.683}}, "partly_crystallised_but_counted_with_the_rest": {"stacks": "0 of 16", "cells_of_the_glass": "0 of 6"}, "estimate_for_four_sheets": {"how": "No such stack was calculated. Four free sheets' edges are placed by the potentials at their outermost sheet's atoms, in the monolayer's line-up. They are from a 6×6 k-mesh, which can widen the gap by about 0.1 eV.", "electron_barrier_ev": 2.685, "hole_barrier_ev": 2.201, "channel_gap_ev": 1.541}, "definitions": "The barrier for holes is the channel's valence edge less the insulator's, and that for electrons is the insulator's conduction edge less the channel's. By our own rule, the glass's valence edge passes over one filled level for every 20 anions, which in oxides usually puts it 0.2 to 0.7 eV under the highest, and with nitrogen can put it further. Its conduction edge passes over up to as many empty levels that are spread over fewer than ten atoms.", "run_times": ["r²SCAN and HSE06 on the channel in our DFT code, 2 runs (3 to 12 atoms): 8 to 30 s each on 16 vCPUs (AMD EPYC, Intel Xeon).", "melt, quench and vibrations of the glass with PET-MAD, 6 runs (122 atoms): 2,668 to 2,915 s each on 4 vCPUs (AMD EPYC).", "r²SCAN relaxation of the glass in our DFT code, 6 runs (122 atoms): 206 to 900 s each on 16 vCPUs (AMD EPYC).", "levels of the glass in our DFT code, once with HSE06 and twice with dielectric-dependent PBE0, 6 runs (122 atoms): 377 to 585 s each on 16 vCPUs (AMD EPYC, Intel Xeon).", "melt and quench of the film with PET-MAD, 16 runs (148 atoms): 1,436 to 3,678 s each on 4 vCPUs (AMD EPYC, Intel Xeon).", "relaxation of the sheet on the film with PET-MAD and D3, 16 runs (184 atoms): 449 to 815 s each on 4 vCPUs (AMD EPYC).", "r²SCAN+rVV10 relaxation of the stack in our DFT code, 16 runs (184 atoms): 86 to 371 s each on 16 vCPUs (AMD EPYC, Intel Xeon)."]}